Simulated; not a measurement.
{"subject": "A step of wet etching: the Si–H bond of Si(OSiH₃)(SiH₃)₂–H, attacked in water by HF₂⁻, with 3 further water molecules", "context": "The cluster is a free molecule that stands for one site of silicon's native oxide, with no lattice to hold it. The etchant is met in buffered and dilute HF. Clusters and etchants are crossed systematically, so this needn't be a workable etch, and one step's rate isn't a film's etch rate.", "cluster_smiles": "[SiH3]O[Si:1]([SiH3])([SiH3])[H:2]", "etchant_smiles": "[F-:3].F", "numbered_atoms": "1 is the centre, 2 leaves it, and 3 or an atom like it attacks. Protons on N, O, S and halogens are free to move, so the names are of the starting forms.", "total_charge": -1, "method": {"search": "A learned potential (OrbMol-v2), with a correction for the solvent that we fitted to DFT, searched at random for the complexes, intermediates and saddles, with protons passing directly or by way of the other molecules. It kept only paths on which the named etchant breaks the named bond, though a water may bind the centre too, and which leave the cluster's other bonds whole. So an attack by another of the molecules, on another bond or on a capping group may be faster. Most of that search ran on a quicker network that we taught to copy the potential, which then refined the lowest. All structures are closed shells, so no path by way of radicals, or of the solid's own electrons and holes, was searched.", "structures_and_vibrations": "B3LYP-D4 in PySCF, in a C-PCM continuum of water with SMD's radii (but at least 2 Å for metals), then converged the lowest candidates, followed each saddle downhill to both its ends by relaxations in short steps, and gave the vibrations, by differences of its forces. Its basis is def2-SVP on H to F, and def2-TZVP on heavier atoms without the main groups' f functions, with diffuse functions on N, chalcogens and halogens. Every structure, vibration and energy here is from DFT or beyond. ", "energies": "Final energies are single points by PySCF, in the def2-TZVPD basis with density fitting, in SMD's continuum of water at 25 °C, with SMD18's radii for Br and I and at least 2 Å for each metal. Elements past Kr have def2's scalar-relativistic core potentials, and there is no other relativity, no spin–orbit coupling and no counterpoise correction. The second continuum is C-PCM, with 1.2 times the van der Waals radii (1.32 Å for H, and at least 2.4 Å for metals) and no surface tensions. The values in a vacuum are on the same structures. There most ions with two or more negative charges don't bind their last electrons, which only the basis holds in. CCSD(T) is a composite estimate of its basis limit in a vacuum, with ωB97M-V's solvation energy added: Hartree–Fock in quadruple zeta, MP2's correlation extrapolated from triple and quadruple zeta (both by PySCF), and Psi4's DLPNO-CCSD(T) less its local MP2 in triple zeta, with its normal cut-offs, but for a tight one on pairs and looser ones on triples. The bases are jun-cc-pV(n+d)Z for H, B to F and Al to Cl, cc-pwCVnZ for the d block, and aug-cc-pwCVnZ less its highest diffuse shell for the heavier p block, with core potentials from Cu on. The d block's outer cores and the heavier p block's d shells are correlated, and other cores are frozen. On 14 small reactions of ours, the local approximation was 0.014 eV (0.6% of their mean size) from canonical CCSD(T) on average, and at most 0.04 eV (3%), and bound every complex a little too weakly.", "charges_and_bond_orders": "Charges, Wiberg's bond orders (both in intrinsic atomic orbitals) and frontier levels are ωB97M-V's in SMD. Atoms are numbered by their lines in that point's own structure, and angles are in degrees.", "free_energies": "A free energy adds to each method's energy the zero-point and thermal terms of a rigid rotor and harmonic oscillator, with Grimme's free-rotor entropy for soft modes, at 1 mol/L. Each state is the lowest arrangement that was found for it, with no symmetry number or entropy of conformers, so values are for one bond. Changes of conformer and of hydrogen bonds, the moves of protons away from an intermediate's centre or within the reactants' and products' complexes, and a metal's uptake of water are all taken to be fast.", "barriers_and_rates": "The barrier is the largest rise in free energy along the path, from the separate reactants, their complex, or any intermediate that is reached before that rise's top. B3LYP-D4, with estimated thermal terms, judges which minima off the path are so reached. But where such a minimum seemed deep enough to raise the barrier, and its way in lay within about 30 kJ/mol of that top, ωB97M-V at 25 °C settles it for all methods. Every method's barrier is along the path that is lowest by ωB97M-V, which needn't be its own lowest. Rates are Eyring's, with no tunnelling or recrossing. The continuum is that of pure water at 25 °C at every temperature, which is a rough stand-in for a hot or concentrated bath, and its own entropy is counted in the energy. Bringing molecules together costs a gas's entropy here, so a barrier from the separate reactants probably grows too fast with temperature, by roughly 15 kJ/mol in 100 K, and these rates give no reliable activation energy."}, "known_errors": "These calculations missed their check against measurements, in every method. On 31 measured rates of molecules in water, ωB97M-V's barriers are 13 kJ/mol (17%) off on average, which is over a hundredfold in rate. It orders 49 of 53 clearly different pairs of molecules' rates rightly, but its differences are about as far off as the measured ones are large. Against 19 etch rates of Si, Ge and their compounds, each taken as one site's barrier, it's 27 kJ/mol (30%) off, and orders only 16 of 21 clear pairs rightly, so it doesn't predict selectivities. Its 22 activation energies are 30 kJ/mol (51%) too low on average. No molecule tested an oxidation, fluoride's attack on Si, or any bond of Si or Ge but Si–O, and nothing tested HfO₂, ZrO₂, a low-k film or any III–V compound but AlN. For Si–Si and Si–H bonds, ωB97M-V's barriers are 4 kJ/mol (5%) off on average against five etch rates of silicon, in baths with no oxidant. In our own tests, three new searches in place of the one, with an earlier and less thorough way of following them up, moved 102 barriers by 4 kJ/mol (6%) on average, 13 of them by over 10, and by at most 26. Converging and vibrating the structures again in a triple-zeta basis on every atom moved 21 smaller cases' barriers by 1.2 kJ/mol (1.4%) on average, and by at most 4. The forces leave out the grid's response. Adding it, on a finer grid, moved 34 structures' free energies by 0.3 kJ/mol on average (0.4% of a typical barrier), and by at most 3.", "separate_reactants": {"about": "The zero of every level is the cluster alone at 1 mol/L, and the etchant together with its waters at 1 mol/L, each in the continuum. The etchant's waters are arranged as in a further search, for forms with fewer hydrogen bonds, whose softer vibrations lower the free energy. ", "cluster": {"centre": "Si3", "centre's_charge": 0.69, "centre's_neighbours": [{"atoms": "Si3–H9", "group": "H, which leaves", "length_ang": 1.487, "bond_order": 0.92, "charge": -0.14}, {"atoms": "Si3–O2", "group": "O(Si)", "length_ang": 1.66, "bond_order": 0.72, "charge": -1.01, "hydrogen_bonds_accepted": 0, "angle_from_the_leaving_atom": 107}, {"atoms": "Si3–Si4", "group": "SiH₃", "length_ang": 2.354, "bond_order": 0.96, "charge": 0.35, "angle_from_the_leaving_atom": 109}, {"atoms": "Si3–Si5", "group": "SiH₃", "length_ang": 2.353, "bond_order": 0.96, "charge": 0.36, "angle_from_the_leaving_atom": 110}], "highest_filled_eV": -9.36, "lowest_empty_eV": 0.817}, "etchant_with_its_waters": {"molecules": "HF₂⁻ + 3 H₂O", "highest_filled_eV": -11.33, "imaginary_modes_counted_as_real_per_cm": ["52i"]}}, "mechanism": "associative: the centre takes a new group, and the bond breaks afterwards", "lowest_path_found": [{"point": "held point 1", "what": "No clearly lower saddle was found for this part, in which Si3–F7 forms. So B3LYP-D4 held that bond at a series of lengths, and relaxed each structure from its neighbour, starting from an arrangement that the learned potential had searched for. All of that scan lies under a minimum with the bond whole, in another arrangement, so this is that minimum, with the bond held. Any barrier between the two arrangements isn't counted.", "scan's_lengths_ang": [2.33, 2.44], "scan's_B3LYP-D4_energies_above_a_minimum_with_the_bond_whole_kJ_per_mol": [-6.3, -8.6], "free_energy_at_25_C_kJ_per_mol": {"ωB97M-V": 39.6, "PBE0-D3(BJ)": 45.8, "r²SCAN-D4": 38.3, "LC-ωPBE-D3(BJ)": 44.6, "ωB97M-V in C-PCM": 42.7}, "energy_without_thermal_terms_by_ωB97M-V_kJ_per_mol": -29.0, "centre": "Si3", "centre's_charge": 0.66, "centre's_neighbours": [{"atoms": "Si3–H6", "group": "H, which leaves", "length_ang": 1.477, "bond_order": 0.92, "charge": -0.14}, {"atoms": "Si3–O2", "group": "O(Si)", "length_ang": 1.725, "bond_order": 0.6, "charge": -1.02, "hydrogen_bonds_accepted": 1, "angle_from_the_leaving_atom": 98}, {"atoms": "Si3–Si4", "group": "SiH₃", "length_ang": 2.342, "bond_order": 0.97, "charge": 0.36, "angle_from_the_leaving_atom": 117}, {"atoms": "Si3–Si5", "group": "SiH₃", "length_ang": 2.342, "bond_order": 0.97, "charge": 0.38, "angle_from_the_leaving_atom": 115}, {"atoms": "Si3–F7", "group": "F", "length_ang": 2.316, "bond_order": 0.15, "charge": -0.66, "hydrogen_bonds_accepted": 2, "angle_from_the_leaving_atom": 78}]}, {"point": "intermediate 1", "what": "an adduct", "molecules": "Si₄H₁₀OF⁻ + HF + 3 H₂O", "free_energy_at_25_C_kJ_per_mol": {"ωB97M-V": 38.7, "PBE0-D3(BJ)": 44.9, "r²SCAN-D4": 37.4, "LC-ωPBE-D3(BJ)": 43.7, "ωB97M-V in C-PCM": 41.9}, "energy_without_thermal_terms_by_ωB97M-V_kJ_per_mol": -29.0, "centre": "Si3", "centre's_charge": 0.66, "centre's_neighbours": [{"atoms": "Si3–H6", "group": "H, which leaves", "length_ang": 1.477, "bond_order": 0.92, "charge": -0.14}, {"atoms": "Si3–O2", "group": "O(Si)", "length_ang": 1.725, "bond_order": 0.6, "charge": -1.02, "hydrogen_bonds_accepted": 1, "angle_from_the_leaving_atom": 98}, {"atoms": "Si3–Si4", "group": "SiH₃", "length_ang": 2.342, "bond_order": 0.97, "charge": 0.36, "angle_from_the_leaving_atom": 117}, {"atoms": "Si3–Si5", "group": "SiH₃", "length_ang": 2.342, "bond_order": 0.97, "charge": 0.38, "angle_from_the_leaving_atom": 115}, {"atoms": "Si3–F7", "group": "F", "length_ang": 2.316, "bond_order": 0.15, "charge": -0.66, "hydrogen_bonds_accepted": 2, "angle_from_the_leaving_atom": 78}], "imaginary_modes_counted_as_real_per_cm": ["2i"]}, {"point": "saddle 1", "what": "Between the two ends of its descents, Si1–F8 forms, Si3–H6 breaks and H21 moves from F8 to H6.", "unstable_mode_per_cm": "422i", "that_mode_mostly_changes": ["F8–H21", "H6–H21", "Si3–H6"], "free_energy_at_25_C_kJ_per_mol": {"ωB97M-V": 73.3, "PBE0-D3(BJ)": 74.2, "r²SCAN-D4": 59.1, "LC-ωPBE-D3(BJ)": 81.7, "ωB97M-V in C-PCM": 76.3}, "energy_without_thermal_terms_by_ωB97M-V_kJ_per_mol": 0.8, "centre": "Si3", "centre's_charge": 0.96, "centre's_neighbours": [{"atoms": "Si3–H6", "group": "H₂, which leaves", "length_ang": 1.904, "bond_order": 0.29, "charge": -0.29}, {"atoms": "Si3–O2", "group": "O(Si)", "length_ang": 1.674, "bond_order": 0.69, "charge": -0.99, "hydrogen_bonds_accepted": 1, "angle_from_the_leaving_atom": 88}, {"atoms": "Si3–Si4", "group": "SiH₃", "length_ang": 2.341, "bond_order": 0.94, "charge": 0.35, "angle_from_the_leaving_atom": 80}, {"atoms": "Si3–Si5", "group": "SiH₃", "length_ang": 2.341, "bond_order": 0.94, "charge": 0.35, "angle_from_the_leaving_atom": 78}, {"atoms": "Si3–F7", "group": "F", "length_ang": 1.713, "bond_order": 0.47, "charge": -0.61, "hydrogen_bonds_accepted": 1, "angle_from_the_leaving_atom": 177}], "other_changing_bonds": [{"atoms": "H6–H21", "length_ang": 1.007, "bond_order": 0.42}, {"atoms": "F8–H21", "length_ang": 1.157, "bond_order": 0.39}]}, {"point": "the products' complex", "molecules": "Si₄H₉OF₂⁻ + H₂ + 3 H₂O", "free_energy_at_25_C_kJ_per_mol": {"ωB97M-V": -67.8, "PBE0-D3(BJ)": -44.9, "r²SCAN-D4": -64.8, "LC-ωPBE-D3(BJ)": -51.5, "ωB97M-V in C-PCM": -68.5}, "energy_without_thermal_terms_by_ωB97M-V_kJ_per_mol": -125.5, "centre": "Si3", "centre's_charge": 1.16, "centre's_neighbours": [{"atoms": "Si3–H6", "group": "H₂, which leaves", "length_ang": 3.654, "bond_order": 0, "charge": 0.0}, {"atoms": "Si3–O2", "group": "O(Si)", "length_ang": 1.697, "bond_order": 0.66, "charge": -0.99, "hydrogen_bonds_accepted": 1}, {"atoms": "Si3–Si4", "group": "SiH₃", "length_ang": 2.353, "bond_order": 0.92, "charge": 0.31}, {"atoms": "Si3–Si5", "group": "SiH₃", "length_ang": 2.353, "bond_order": 0.91, "charge": 0.31}, {"atoms": "Si3–F7", "group": "F", "length_ang": 1.793, "bond_order": 0.41, "charge": -0.66, "hydrogen_bonds_accepted": 0}, {"atoms": "Si3–F8", "group": "F", "length_ang": 1.774, "bond_order": 0.42, "charge": -0.63, "hydrogen_bonds_accepted": 1}]}], "barrier": {"at_25_C_kJ_per_mol": {"ωB97M-V": 73.3, "PBE0-D3(BJ)": 74.2, "r²SCAN-D4": 59.1, "LC-ωPBE-D3(BJ)": 81.7, "ωB97M-V in C-PCM": 76.3}, "range_over_the_methods_kJ_per_mol": 22.6, "that_range_as_percent_of_ωB97M-V's_barrier": 31, "by_ωB97M-V_it_runs": "from the separate reactants to saddle 1", "its_parts_by_ωB97M-V_kJ_per_mol": {"energy_in_a_vacuum": -36.7, "the_continuum": 37.5, "zero_point_energy": 6.3, "thermal_enthalpy": -5.6, "minus_T_times_entropy": 71.8}, "the_same_rise_by_the_structures'_B3LYP-D4_kJ_per_mol": 91.6}, "rates": [{"celsius": 25, "barrier_by_ωB97M-V_kJ_per_mol": 73.3, "log10_of_the_rate_per_second_with_1_mol_per_L_of_etchant": {"ωB97M-V": -0.1, "PBE0-D3(BJ)": -0.2, "r²SCAN-D4": 2.4, "LC-ωPBE-D3(BJ)": -1.5, "ωB97M-V in C-PCM": -0.6}, "log10_of_the_dilute_rate_constant_from_the_separate_reactants_by_ωB97M-V_L_per_mol_s": -0.1}, {"celsius": 80, "barrier_by_ωB97M-V_kJ_per_mol": 85.5, "log10_of_the_rate_per_second_with_1_mol_per_L_of_etchant": {"ωB97M-V": 0.2, "PBE0-D3(BJ)": 0.1, "r²SCAN-D4": 2.3, "LC-ωPBE-D3(BJ)": -1.0, "ωB97M-V in C-PCM": -0.2}}], "no_reactants'_complex": "By ωB97M-V at 25 °C, the lowest that was found lies above both the separate reactants and a saddle or held point that leads on from it, so it's left out, and the path starts from the separate reactants.", "net_reaction": {"about": "That bond's reaction with the neutral reagent, between separate molecules in the continuum with no explicit water, each at 1 mol/L but for water, which is pure. Against eight measured equilibria, ωB97M-V's net reactions are 28 kJ/mol (109%) too favourable for the four in which HF replaces a borate's OH, and 6 (47%) off on average for the rest. Against the NBS tables (Wagman et al., J. Phys. Chem. Ref. Data 11, Suppl. 2, 1982), ωB97M-V in SMD hydrates a lone HF 14 kJ/mol (43%) too weakly, and a water 4 kJ/mol (16%) too strongly, which by itself makes the side with HF too high.", "smiles": "F + [SiH3]O[SiH]([SiH3])[SiH3] >> F[Si]([SiH3])([SiH3])O[SiH3] + [H][H]", "free_energy_at_25_C_kJ_per_mol": {"ωB97M-V": -105.6, "PBE0-D3(BJ)": -94.9, "r²SCAN-D4": -110.8, "LC-ωPBE-D3(BJ)": -99.3, "CCSD(T)": -103.2, "ωB97M-V in C-PCM": -110.2}, "energy_without_thermal_terms_by_ωB97M-V_kJ_per_mol": -102.0}, "other_saddles_or_held_points": {"about": "These are the structures' own B3LYP-D4 energies, with no thermal terms, above the separate reactants. None is on the paths above.", "list": [{"between": ["the reactants' complex", "an adduct"], "is_a_saddle": false, "energy_kJ_per_mol": 19.8, "changing_bonds_ang": ["Si–O 3.37"]}, {"between": ["intermediate 1", "an adduct"], "is_a_saddle": true, "energy_kJ_per_mol": 20.2, "changing_bonds_ang": ["Si–F 3.21", "Si–O 3.35"]}]}, "starts_in_the_search": 9307, "series": ["Si–H, with SiH₃ or OSiH₃ on the centre, in which what changes is the number of OSiH₃ groups on the centre", "Si(OSiH₃)(SiH₃)₂–H with each etchant"], "structures_ang": {"the separate cluster": ["Si -1.988 0.115 1.607", "O -0.361 0.259 1.408", "Si 0.910 0.146 0.347", "Si 0.977 -1.999 -0.621", "Si 0.717 1.803 -1.314", "H -2.421 -1.257 1.243", "H -2.692 1.095 0.742", "H -2.300 0.384 3.029", "H 2.152 0.371 1.133", "H 2.162 -2.101 -1.514", "H 1.068 -3.056 0.421", "H -0.248 -2.240 -1.430", "H 0.690 3.165 -0.717", "H -0.537 1.604 -2.089", "H 1.871 1.711 -2.247"], "held point 1": ["Si 2.647 -1.211 -2.004", "O 1.885 -0.854 -0.594", "Si 0.269 -0.615 -0.040", "Si -0.262 1.517 -0.849", "Si -1.005 -2.354 -0.956", "H 0.522 -0.737 1.410", "F -1.822 -0.201 0.867", "F 1.134 1.725 2.992", "O -4.101 0.350 -0.309", "O 3.181 1.065 1.158", "O -1.193 1.082 2.957", "H 3.883 -0.397 -2.099", "H 3.010 -2.650 -2.048", "H 1.767 -0.907 -3.163", "H -0.479 2.505 0.241", "H 0.829 2.053 -1.716", "H -1.496 1.479 -1.679", "H -2.120 -1.823 -1.785", "H -0.180 -3.228 -1.841", "H -1.587 -3.223 0.102", "H 0.146 1.452 2.949", "H -3.859 0.741 -1.161", "H -3.230 0.142 0.121", "H 2.450 1.262 1.776", "H 2.831 0.372 0.565", "H -1.750 1.876 2.986", "H -1.469 0.579 2.123"], "intermediate 1": ["Si 2.647 -1.211 -2.004", "O 1.885 -0.854 -0.594", "Si 0.269 -0.615 -0.040", "Si -0.262 1.517 -0.849", "Si -1.005 -2.354 -0.956", "H 0.522 -0.737 1.410", "F -1.822 -0.201 0.867", "F 1.134 1.725 2.992", "O -4.101 0.350 -0.309", "O 3.181 1.065 1.158", "O -1.193 1.082 2.957", "H 3.883 -0.397 -2.099", "H 3.010 -2.650 -2.048", "H 1.767 -0.907 -3.163", "H -0.479 2.505 0.241", "H 0.829 2.053 -1.716", "H -1.496 1.479 -1.679", "H -2.120 -1.823 -1.785", "H -0.180 -3.228 -1.841", "H -1.587 -3.223 0.102", "H 0.146 1.452 2.949", "H -3.859 0.741 -1.161", "H -3.230 0.142 0.121", "H 2.450 1.262 1.776", "H 2.831 0.372 0.565", "H -1.750 1.876 2.986", "H -1.469 0.579 2.123"], "saddle 1": ["Si -0.896 -2.452 0.681", "O 0.050 -1.146 0.315", "Si 0.422 0.360 0.943", "Si 0.124 2.254 -0.401", "Si 0.248 0.591 3.266", "H -1.444 0.652 1.187", "F 2.116 0.172 0.769", "F -2.889 0.047 -0.305", "O -1.928 -0.448 -2.830", "O 3.166 0.311 -1.845", "O 0.812 -1.113 -2.426", "H -1.554 -2.917 -0.560", "H -1.904 -2.105 1.707", "H -0.022 -3.531 1.204", "H 1.396 2.818 -0.936", "H -0.514 3.298 0.448", "H -0.774 1.985 -1.552", "H 1.555 0.569 3.982", "H -0.419 1.888 3.564", "H -0.593 -0.501 3.827", "H -2.114 0.374 0.489", "H -0.963 -0.594 -2.751", "H -2.231 -0.268 -1.914", "H 3.184 1.250 -2.086", "H 2.939 0.306 -0.895", "H 1.625 -0.560 -2.401", "H 0.605 -1.240 -1.480"], "the products' complex": ["Si -1.019 -0.984 2.601", "O -0.690 -0.013 1.302", "Si 0.780 0.305 0.515", "Si 2.236 1.843 1.539", "Si 1.241 -1.009 -1.382", "H 3.351 1.660 -1.699", "F 1.585 -0.969 1.486", "F -0.005 1.577 -0.441", "O -2.479 -2.765 -0.689", "O -1.759 1.409 -2.493", "O -2.930 -0.053 -0.400", "H -0.784 -2.417 2.308", "H -2.461 -0.794 2.893", "H -0.234 -0.582 3.792", "H 2.022 1.837 3.017", "H 3.659 1.458 1.321", "H 2.093 3.256 1.086", "H 2.700 -1.296 -1.495", "H 0.565 -2.335 -1.250", "H 0.807 -0.432 -2.686", "H -2.653 -1.794 -0.621", "H -1.515 -2.831 -0.751", "H -2.173 0.096 0.207", "H -1.384 0.846 -3.189", "H -1.035 1.510 -1.837", "H -2.660 0.415 -1.221", "H 2.742 2.062 -1.913"]}, "run_times": ["search by a learned potential (OrbMol-v2) plus a model of solvation (27 atoms): 769 s on 32 vCPUs (AMD EPYC).", "convergence of saddles, with the descents to their ends, by B3LYP-D4 in C-PCM water, in PySCF, 4 runs (27 atoms): 584 to 1,321 s each on 8 vCPUs (AMD EPYC, Intel Xeon).", "relaxation of the lowest candidates by B3LYP-D4 in C-PCM water, in PySCF, 3 runs (27 atoms): 416 to 509 s each on 8 vCPUs (AMD EPYC).", "vibrations by B3LYP-D4 in C-PCM water, in PySCF, 7 runs (15 to 27 atoms): 118 to 1,057 s each on 16 vCPUs (AMD EPYC, Intel Xeon).", "def2-TZVPD single points in PySCF, in four functionals in SMD water, and in ωB97M-V also in C-PCM and a vacuum, 11 runs (2 to 27 atoms): 5 to 1,229 s each on 4 vCPUs (AMD EPYC, Intel Xeon).", "search by a learned potential (OrbMol-v2) plus a model of solvation, 5 runs (12 to 27 atoms): 138 to 742 s each on 16 vCPUs (AMD EPYC).", "relaxed scan of a bond by B3LYP-D4 in C-PCM water, in PySCF (27 atoms): 110 s on 8 vCPUs (Intel Xeon).", "relaxation of the lowest candidates by B3LYP-D4 in C-PCM water, in PySCF, 8 runs (2 to 15 atoms): 12 to 197 s each on 4 vCPUs (AMD EPYC, Intel Xeon).", "vibrations by B3LYP-D4 in C-PCM water, in PySCF, 5 runs (2 to 12 atoms): 4 to 189 s each on 4 vCPUs (AMD EPYC, Intel Xeon).", "search by a learned potential (OrbMol-v2) plus a model of solvation, 2 runs (2 atoms): 11 to 13 s each on 4 vCPUs (AMD EPYC)."]}